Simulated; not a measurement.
{"what": "the O 1s and Al 2p XPS lines at a defect", "defect": "a vacancy of O", "passivant": "H", "place": "1.9 Å into the amorphous Al₂O₃ from interface 1, amorphous InGaZn₄O₇ under amorphous Al₂O₃", "stack": "amorphous Al₂O₃ on amorphous InGaZn₄O₇", "series": ["XPS lines: H at the O vacancy of amorphous Al₂O₃ in a stack of amorphous Al₂O₃ on amorphous InGaZn₄O₇, by its depth at interface 1, amorphous InGaZn₄O₇ under amorphous Al₂O₃"], "model": "The clean cell has 273 atoms and is 11.0 × 11.0 Å in the plane. It repeats 14 Å of amorphous InGaZn₄O₇ and 11 Å of amorphous Al₂O₃, with no vacuum. The periodic stack has 14 Å of amorphous InGaZn₄O₇ and 11 Å of amorphous Al₂O₃, with two abrupt interfaces and no hydrogen. Both glasses were melted and quenched together, with walls to keep their cations from mixing, on the learned potential NEP89, and then annealed on the learned potential PET-MAD, while a restraint kept the layers from polarising along the normal. This one was chosen from 10 that r²SCAN relaxed, by their energies, gaps, built-in fields and odd coordinations. r²SCAN aged it by keeping whichever of 490 local disturbances lowered it, and relaxed its atoms and its period at a fixed area. The disorder of so small a cell leaves a built-in field of about 0.6 V/nm in the amorphous Al₂O₃, in r²SCAN. It is one model of many possible local structures.", "method": "XPS binding energies by ΔSCF in VASP 6.6.1, with plane waves to 420 eV and PAW potentials, in the screened hybrid HSE06, the meta-GGA r²SCAN and the GGA PBEsol, each self-consistent. A binding energy is the total energy with one core electron taken from one atom, less the ground state's, with the atoms held. The valence electrons relax about the hole. The hole is spherical and has no spin, and the other core electrons are frozen, so there are no multiplets, spin–orbit splittings, satellites or widths. The structures were relaxed beforehand in our DFT code's HSE06. The runs have the one k-point (¼, ¼, ¼). The electron leaves the cell, and the hole's periodic images are removed by this study's own solution of Komsa and Pasquarello's model, with the layers' calculated optical permittivities. That leaves a lone hole at its nearest interface, with the thick layer on each side going on for ever, and with any layer of under 8.5 Å between them as it is. No layer has free carriers. The defect has the lowest form that a search found near its site, from starts that were built by rule or proposed by learned potentials. It's named as it was built, and its bonds show what it became. Only a few of the added and near atoms have a hole. Most near ones were picked for a bond to an added atom or for the largest change of their potential in our DFT code, so they aren't typical. Each charge has the spin that a search for lower electronic states found in our DFT code, and keeps it with the hole. Of the charges that stayed at the defect, those given are up to three that HSE06 has lowest as the Fermi level crosses the upper half of the gap of amorphous InGaZn₄O₇, with the one at its top, and the neutral one of a bare O vacancy. None under −4 was tried, and those over +4 only for some impurities and added protons. The defect's own images are removed by that model too, with static permittivities, and its cell is lined up with the clean stack at the far atoms. The PAW files are Al_GW, Ga_d, H, In_d, O and Zn. VASP's warning from BRMIX comes once, as a charged cell's run starts from neutral atoms' densities, and is harmless there. Where mixing didn't settle, a run went on by direct minimisation, and any error from FEXCP is that first try's.", "known_errors": "Against measurements, this study's HSE06 values (r²SCAN's at metals) were off on average by 0.32 eV (28.4%) in 55 shifts of atoms at interfaces or defects (with the right sign in 50 of the 51 of 0.3 eV or more), 0.33 eV (12.1%) in 16 shifts between layers (with the right sign in 16 of the 16 of 0.3 eV or more) and 0.42 eV (42% of a typical shift of 1 eV) in 38 lines counted from another element's or from a metal's Fermi level. Our marks are 25% with nine right signs in ten for each of the first two groups, and 0.5 eV for the third. By those, the first misses. Without GeO₂'s values, whose miss led us to change Ge's PAW file, the first group was 0.29 eV (26.6%) off, and the first misses. 49 more measured values have no calculated one. A measured peak's assignment to a bonding is itself often inferred, and some were measured on another shell, as Ga's and Ge's 3d. Of the shifts in the first two groups, O's 12 were 0.50 eV (32.1%) off. As a test of the frozen core, HSE06's shifts between gas molecules were set against all-electron ΔSCF in PySCF: O 1s was, on average over 15 shifts, 0.02 eV (1%) off; Al 2p was, on average over 2 shifts, 0.15 eV (12%) off. In r²SCAN, a cell of twice the area moved six shifts in three clean stacks by up to 0.04 eV (4% of a shift of 1 eV), and a 4 × 4 mesh of k-points by up to 0.01. A shift between two layers includes this model's interface dipole. Its error can only be judged from the band offsets, which have the functional's own error too. Over this study's defects the size checks average 0.02, 0.03 and 0.07 eV at charges 0, ±1 and ±2 (about 9, 3 and 6% of the initial-state changes), though far-reaching forms have none. At ±3 and ±4, where few have one, the correction for the defect's images averages 0.4 eV (25%). No higher charge has one, so those are the least sure. ", "notes": ["With the defect in charge +3, the passivant has left the vacancy's neighbours, and bonds only to O257; H274 lies 3.4 Å from the site of O101, on which it was put; 11 bonds beyond the defect's own atoms have formed or broken, so the changes include a rearrangement of the stack."], "conventions": "A shift is positive where the binding energy is higher, and counts from a layer's mean line in the clean stack: O 1s from that of the amorphous InGaZn₄O₇ and O 1s and Al 2p from that of the amorphous Al₂O₃. A mean line is that of the layer's regular inner atoms, with their mean initial state and the mean screening of up to three of them. A shift's initial-state part is that of the core's Kohn–Sham level in the ground state, and its final-state part is the rest, which comes from how the hole is screened. Where both layers have an element, each atom's shift counts from the layer in which it lies. No shift between the two layers is given, since this model's interface dipole is probably far from a real stack's. Each binding energy is calculated as a difference from the same line in a gas, and put on an absolute scale by the measured O 1s at 539.9 eV in H₂O (as given in Huang, J. Chem. Theory Comput., 20, 7990, 2024) and Al 2p at 79.33 eV in Al(C₅H₇O₂)₃ (as given in Schaaf, Lawrence Berkeley Laboratory preprint LBL-4176, 1975, on an old scale that is probably about 0.2 eV low). A shift uses no measured value. The valence edge of amorphous InGaZn₄O₇ is its bulk's, at the layer's middle in the clean stack, in each functional's own bands, and a crystal's includes spin–orbit coupling. Its distance from this cell's last filled level is our DFT code's, with r²SCAN's for PBEsol. A measurement from the Fermi level is higher by that level's height over the edge. An IAO charge is an atom's charge in our DFT code's intrinsic atomic orbitals, in HSE06, without the hole. Atoms keep their numbers in the clean stack. A depth counts from the plane that divides two layers, which an interface's own atoms can lie on either side of. Interface 1 is amorphous InGaZn₄O₇ under amorphous Al₂O₃. Interface 2 is amorphous InGaZn₄O₇ over amorphous Al₂O₃. Added atoms follow the last. A change is an atom's binding energy with the defect, less its own in the clean stack. Places in Å count from the defect's centre, with z across the layers.", "mean_lines_of_the_clean_stack": [{"line": "O 1s", "layer": "amorphous InGaZn₄O₇", "inner_atoms": 42, "of_which_a_hole_counts_in_the_mean": 3, "shift_eV": "the zero", "O 1s binding energy from the valence edge of amorphous InGaZn₄O₇, eV": {"HSE06": 527.95, "r²SCAN": 528.76, "PBEsol": 529.07}, "standard_deviation_of_their_initial_state_shifts_in_PBEsol_eV": 0.35, "slope_of_the_layer's_initial_state_shifts_along_z_in_PBEsol_eV_per_nm": -0.35, "part of the line that is screening by the other layers, in the continuum model, eV": 0.03}, {"line": "Al 2p", "layer": "amorphous Al₂O₃", "inner_atoms": 26, "of_which_a_hole_counts_in_the_mean": 3, "shift_eV": "the zero", "Al 2p binding energy on a scale that puts the mean O 1s line of the amorphous Al₂O₃ at 531 eV, eV": {"HSE06": 74.61, "r²SCAN": 74.56, "PBEsol": 74.47}, "standard_deviation_of_their_initial_state_shifts_in_PBEsol_eV": 0.28, "slope_of_the_layer's_initial_state_shifts_along_z_in_PBEsol_eV_per_nm": 0.39, "part of the line that is screening by the other layers, in the continuum model, eV": -0.05}, {"line": "O 1s", "layer": "amorphous Al₂O₃", "inner_atoms": 34, "of_which_a_hole_counts_in_the_mean": 3, "shift_eV": "the zero", "standard_deviation_of_their_initial_state_shifts_in_PBEsol_eV": 0.35, "slope_of_the_layer's_initial_state_shifts_along_z_in_PBEsol_eV_per_nm": 0.39, "part of the line that is screening by the other layers, in the continuum model, eV": -0.05}], "the_same_atoms_in_the_clean_stack": [{"atom": "O257", "place": "2.5 Å into the amorphous Al₂O₃ from interface 1", "bonds_angstrom": {"Al163": 1.751, "Al161": 1.782, "Al149": 2.112}, "bond_angles_degrees": [88, 119, 131], "iao_charge": -0.91, "O 1s shift, eV": {"HSE06": -0.2, "r²SCAN": -0.19, "PBEsol": -0.19}, "parts_of_PBEsol's_shift_eV": {"initial_state": -0.1, "final_state": -0.09}}, {"atom": "Al144", "place": "2.1 Å into the amorphous Al₂O₃ from interface 1", "bonds_angstrom": {"O216": 1.811, "O228": 1.868, "O273": 1.884, "O255": 1.928, "O101": 1.946, "O222": 2.018}, "iao_charge": 1.2, "Al 2p shift, eV": {"HSE06": -0.45, "r²SCAN": -0.43, "PBEsol": -0.45}, "parts_of_PBEsol's_shift_eV": {"initial_state": -0.28, "final_state": -0.17}}, {"atom": "O262", "place": "4.5 Å into the amorphous Al₂O₃ from interface 1", "bonds_angstrom": {"Al161": 1.73, "Al147": 1.766, "Al149": 1.78}, "bond_angles_degrees": [101, 120, 138], "iao_charge": -0.92, "O 1s shift, eV": {"HSE06": -0.47, "r²SCAN": -0.47, "PBEsol": -0.43}, "parts_of_PBEsol's_shift_eV": {"initial_state": -0.76, "final_state": 0.33}}], "with_the_defect": [{"charge": "+3", "net_spin_moment_mu_B": 0, "Fermi levels at which our DFT code's HSE06 has it lowest of the charges that stayed at the defect, in eV over the valence edge of amorphous InGaZn₄O₇ where that layer comes nearest, in a gap of 2.47 eV": [0.0, 2.47], "place": "2.6 Å into the amorphous Al₂O₃ from interface 1", "new_bonds_angstrom": {"Zn34–O143": 2.09, "Zn38–O77": 2.08, "O87–Al192": 1.81, "Al148–O246": 1.92, "Al176–O236": 2.24, "O257–H274": 0.99}, "broken_bonds_angstrom": {"Ga3–O77": 2.58, "Ga9–O104": 2.87, "Zn34–O222": 2.68, "Zn38–O269": 3.39, "Al149–O257": 3.1, "Al158–O246": 2.91}, "atoms_with_a_hole": [{"atom": "O257", "which": "bonded to the added H", "place": "2.4 Å into the amorphous Al₂O₃ from interface 1", "bonds_angstrom": {"H274": 0.987, "Al163": 1.779, "Al161": 1.853}, "bond_angles_degrees": [110, 115, 136], "iao_charge": -0.79, "O 1s shift, eV": {"HSE06": 2.33, "r²SCAN": 2.27, "PBEsol": 2.11}, "parts_of_PBEsol's_shift_eV": {"initial_state": 1.65, "final_state": 0.46}, "change_eV": {"HSE06": 2.52, "r²SCAN": 2.46, "PBEsol": 2.3}, "parts_of_PBEsol's_change_eV": {"initial_state": 1.74, "final_state": 0.56}}, {"atom": "Al144", "which": "4.6 Å from the defect's centre", "place": "2.2 Å into the amorphous Al₂O₃ from interface 1", "bonds_angstrom": {"O222": 1.816, "O228": 1.828, "O273": 1.832, "O216": 1.865, "O255": 1.918}, "iao_charge": 1.25, "Al 2p shift, eV": {"HSE06": 0.57, "r²SCAN": 0.53, "PBEsol": 0.47}, "parts_of_PBEsol's_shift_eV": {"initial_state": 0.59, "final_state": -0.12}, "change_eV": {"HSE06": 1.02, "r²SCAN": 0.96, "PBEsol": 0.92}, "parts_of_PBEsol's_change_eV": {"initial_state": 0.86, "final_state": 0.06}}, {"atom": "O262", "which": "2.7 Å from the defect's centre", "place": "4.4 Å into the amorphous Al₂O₃ from interface 1", "bonds_angstrom": {"Al149": 1.731, "Al161": 1.773, "Al147": 1.86}, "bond_angles_degrees": [111, 115, 133], "iao_charge": -0.9, "O 1s shift, eV": {"HSE06": 1.08, "r²SCAN": 1.06, "PBEsol": 0.98}, "parts_of_PBEsol's_shift_eV": {"initial_state": 0.76, "final_state": 0.22}, "change_eV": {"HSE06": 1.55, "r²SCAN": 1.53, "PBEsol": 1.41}, "parts_of_PBEsol's_change_eV": {"initial_state": 1.53, "final_state": -0.12}}], "near_atoms_angstrom": {"H274": [0.0, 0.0, 0.0], "O257": [-0.95, 0.09, -0.24], "O211": [1.73, 0.02, -0.02], "Al163": [-1.11, 0.4, -1.98], "Al161": [-2.12, -0.03, 1.2], "Al180": [1.87, 1.05, -1.51], "O262": [-1.35, -1.52, 1.79], "O116": [0.33, 1.42, -2.41], "Al149": [-0.17, -2.59, 1.12], "Al174": [2.19, 1.35, 1.17], "O213": [1.61, 2.49, -0.18], "O134": [-1.58, 1.34, 2.14], "Al194": [2.56, -1.35, 1.07], "O228": [0.41, -3.03, -0.48], "O245": [-0.78, -1.09, -2.85], "O243": [2.29, 0.0, 2.36], "O232": [1.33, -2.32, 1.92], "Al144": [-0.65, -4.52, -0.48]}, "PBEsol's initial-state changes of the near atoms' lines, with no hole, eV": {"O257 1s": 1.74, "O211 1s": 0.71, "Al163 2p": 0.74, "Al161 2p": 1.11, "Al180 2p": 0.69, "O262 1s": 1.53, "O116 1s": 0.53, "Al149 2p": 0.43, "Al174 2p": 0.53, "O213 1s": 0.48, "O134 1s": 0.53, "Al194 2p": 0.91, "O228 1s": 1.26, "O245 1s": 0.76, "O243 1s": 0.7, "O232 1s": 1.01}}], "agreement_of_the_functionals_on_the_changes": {"margin": 0.1, "all methods": {"on_each_atom's_sign": {"agree": 3, "disagree": 0}, "on_each_pair's_order": {"agree": 3, "disagree": 0}}, "r²SCAN against HSE06": {"on_each_atom's_sign": {"agree": 3, "disagree": 0}, "on_each_pair's_order": {"agree": 3, "disagree": 0}, "mean_difference": -0.0467, "mean_absolute_difference_as_percent_of_the_mean_size": 2.8, "mean_absolute_difference_in_changes_between_atoms_as_percent_of_their_mean_size": 2.7}, "PBEsol against HSE06": {"on_each_atom's_sign": {"agree": 3, "disagree": 0}, "on_each_pair's_order": {"agree": 3, "disagree": 0}, "mean_difference": -0.153, "mean_absolute_difference_as_percent_of_the_mean_size": 9.0, "mean_absolute_difference_in_changes_between_atoms_as_percent_of_their_mean_size": 8.0}}, "median minutes for one hole on 32 CPUs, with each functional starting from the last one's orbitals": {"PBEsol": 5.3, "r²SCAN": 5.1, "HSE06": 49.5}, "run_times": ["single points of the ground state in VASP, in PBEsol, then r²SCAN, then HSE06, 2 runs (273 atoms): 4,303 to 5,150 s each on 32 vCPUs (AMD EPYC).", "single points with a core hole in VASP, in PBEsol, then r²SCAN, then HSE06, 15 runs (273 atoms): 2,721 to 10,407 s each on 32 vCPUs (AMD EPYC, Intel Xeon)."]}